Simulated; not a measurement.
{"formula": "CsSb", "space_group": "P2_1/c", "property": "band gap", "method": {"name": "HSE06, without phonons or spin–orbit coupling, but for the values that name the coupling", "program": "dft", "known_error": "In our tests on 150 semiconductors to which it gave 1 to 4 eV, HSE06 missed the measured gap by 0.3 eV on average, and was up to about 1 eV too narrow in ionic ones."}, "notes": ["The change that spin–orbit coupling makes to the gap is from HSE06 made self-consistent with it."], "structure": {"cell": {"a": 15.147, "b": 7.346, "c": 14.289, "beta": 114.04}, "sites": [["Cs", "4e", 0.1082, 0.1946, 0.4765], ["Cs", "4e", 0.1607, 0.5848, 0.6816], ["Cs", "4e", 0.3462, 0.6307, 0.0397], ["Cs", "4e", 0.3756, 0.137, 0.8675], ["Sb", "4e", 0.0697, 0.6975, 0.3688], ["Sb", "4e", 0.0939, 0.0725, 0.7344], ["Sb", "4e", 0.4038, 0.1114, 0.1501], ["Sb", "4e", 0.4346, 0.6548, 0.8085]], "relaxed_in": "r²SCAN+rVV10", "starting_structure": "a measured one from the Crystallography Open Database"}, "values": {"band_gap_eV": 1.06, "gap_type": "direct", "valence_top_at": "Γ", "conduction_bottom_at": "Γ", "least_direct_gap_eV": 1.06, "band_gap_with_spin_orbit_eV": 1.02, "least_direct_gap_with_spin_orbit_eV": 1.02}, "measured": ["Measured on CsSb (P212121): band gap 0.8 eV."], "ground_state": {"method": "r²SCAN+rVV10", "program": "dft", "energy_above_hull_meV_per_atom": 0, "band_gap_eV": 0.76, "band_gap_with_spin_orbit_eV": 0.73, "magnetic_order": "none"}, "run_times": {"this_property": ["HSE06 single point with band energies (32 atoms, 4 k-points, bands at 3 k-points): 47 s on 32 vCPUs (Intel Xeon).", "HSE06 single point (32 atoms, 4 k-points): 25 s on 32 vCPUs (Intel Xeon).", "HSE06+SOC single point (32 atoms, 4 k-points): 4.0 min on 32 vCPUs (Intel Xeon).", "Together these used 2.7 vCPU-hours."]}}